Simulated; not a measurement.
{"formula": "Li2PuCl6", "space_group": "P4_2/mnm", "property": "effective masses", "method": {"name": "r²SCAN without spin–orbit coupling or phonons, as the bare bands' conductivity masses, averaged over each edge's carriers at 300 K", "program": "The DFT code and BoltzTraP2 26.3.1", "known_error": "We have no test on magnets or on bands as narrow as its electrons', whose masses depend strongly on the functional, and whose real carriers often hop as small polarons."}, "notes": ["A carrier's mass is the harmonic mean over directions.", "The distance to the next band is the least at one k-point, among the states within 0.1 eV of the edge.", "A density-of-states mass is that of one band with both spins which would hold as many carriers.", "Spin–orbit coupling splits a degenerate valence top, and can make the holes' density-of-states mass lighter.", "The moments are held in their order, which a real crystal may have lost at 300 K. Another order, even of nearly the same energy, can halve or double a heavy mass.", "Values are capped at 50 mₑ. A heavier mass is only rough, and the interpolation's noise can make it far too light.", "In reality an actinide's 5f bands are much changed by spin–orbit coupling and by correlation, which are left out, so the figures for any edge that is made of them are only a rough guide.", "Coordinates of k are in the reciprocal axes of the conventional cell.", "The remaining notes are on the crystal's structure and ground state.", "A partly filled 5f shell has several states in r²SCAN, and a calculation can end in one that is up to 0.1 eV per atom above the lowest, with another gap and another ranking of the magnetic orders.", "r²SCAN puts the filled 5f levels of plutonium too high and the empty ones too low, so the real gap may be much wider than r²SCAN's, as it was by 1.5 to 2 eV in our tests of three dioxides.", "r²SCAN can choose the wrong magnetic order, or give one to a crystal that really has none."], "caution": "Some of these results are doubtful; see the notes after them.", "structure": {"cell": {"a": 6.149, "c": 11.531}, "sites": [["Li", "4e", 0, 0, 0.3338], ["Pu", "2a", 0, 0, 0], ["Cl", "4f", 0.302, 0.302, 0], ["Cl", "8j", 0.3033, 0.3033, 0.3299]], "relaxed_in": "r²SCAN", "starting_structure": "a calculated one from the Alexandria database"}, "values": {"electron_mass_mₑ": 9.8, "electron_masses_by_direction_mₑ": {"in the ab plane": 6.6, "along c": "over 50"}, "electron_density_of_states_mass_mₑ": 14, "effective_density_of_conduction_states_at_300_K_per_cm3": 1.4e+21, "conduction_bottom_at": "near k = (0.26, 0.26, 0.5)", "distance_to_the_next_conduction_band_of_its_spin_eV": 0.0, "distance_to_the_conduction_bottom_of_the_other_spin_eV": 1.07, "hole_mass_mₑ": 2.7, "hole_masses_by_direction_mₑ": {"in the ab plane": 1.8, "along c": "over 50"}, "hole_density_of_states_mass_mₑ": 5.0, "effective_density_of_valence_states_at_300_K_per_cm3": 2.8e+20, "valence_top_at": "Z", "distance_to_the_next_valence_band_of_its_spin_eV": 0.0, "distance_to_the_valence_top_of_the_other_spin_eV": 0.31}, "ground_state": {"method": "r²SCAN", "program": "dft", "energy_above_hull_meV_per_atom": 1, "magnetic_order": "ferromagnetic", "kind_of_order_is_decided_in_this_method": false}, "notes_on_the_results": {"notes": ["Electrons, whose edge lies at a point near k = (0.26, 0.26, 0.5): 6.58 mₑ in the ab plane and 1600 along c, with a harmonic mean of 9.85. Their density-of-states mass, that of one band with both spins which would hold as many carriers as all their valleys do, is 14.3 mₑ. At the edge's own wavevector, the next band of its spin lies 0.11 eV higher. Among the states within 0.1 eV of the edge, that vertical distance falls to zero. The other spin's edge lies about 1.07 eV higher.", "Holes, whose edge lies at Z: 1.83 mₑ in the ab plane and 320 along c, with a harmonic mean of 2.74. Their density-of-states mass, that of one band with both spins which would hold as many carriers as all their valleys do, is 4.98 mₑ. Two bands of one spin meet at the edge, to within 5 meV. The other spin's edge lies about 0.31 eV lower.", "HSE06 puts the valence top at Γ, so the holes' masses may differ from these.", "The gap of these bands, 1.11 eV, is well under HSE06's, 2.51, so their edges may be other states than the real ones, or have other shapes.", "The remaining notes are on the crystal's structure and ground state.", "The ground state's moments on plutonium are the spins alone, without the orbital moments that spin–orbit coupling brings. The real moments on plutonium, and their order, may be quite different, or they may vanish.", "The magnetic order is undecided, since the lowest states are too close to rank with confidence."]}, "run_times": {"this_property": ["r²SCAN single point with band energies, 7 runs (18 atoms, 100 k-points, spin-polarised): from 21 s (bands at 24 k-points) to 2.2 min (bands at 320 k-points) on 16 vCPUs, summing to 6.7 min.", "BoltzTraP2, band interpolation and Boltzmann transport (18 atoms, 16 bands, 448 irreducible k-points): 14 s on 4 vCPUs (AMD EPYC).", "Together these used 1.8 vCPU-hours."]}}